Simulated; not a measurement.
{"formula": "Mn2CrSi", "space_group": "Fm-3m", "property": "magnetocrystalline anisotropy and orbital moments", "method": {"name": "r²SCAN with spin–orbit coupling, by second variation with a local stand-in for r²SCAN's exchange–correlation kernel in the spins' response", "program": "dft", "known_error": "We haven't tested its orbital moments against measurements."}, "notes": ["In the calculated order, spins are opposed in all of the Cr–Mn pairs at 2.60 Å and in none of the Mn–Mn pairs at 3.00 Å. The real crystal's pattern can be another.", "Orbital moments are means over a site's atoms, within atomic spheres, in second variation, and positive where parallel to the atom's spin.", "The finest k-mesh has 729 points, with 43 empty bands and a smearing of 0.1 eV.", "The remaining notes are on the crystal's structure and ground state.", "r²SCAN puts the magnetic metals Cr, Fe and Co too low in energy beside many of their compounds, so one that has been made can seem unstable, most of all where that element is among its competing phases.", "r²SCAN can give a metal moments that are too large, or that the real one lacks, and can choose the wrong order.", "r²SCAN's large moments on Mn made several metals' volumes over 5% too large in our tests."], "structure": {"cell": {"a": 6.005}, "sites": [["Mn", "8c", 0.25, 0.25, 0.25], ["Cr", "4a", 0, 0, 0], ["Si", "4b", 0.5, 0.5, 0.5]], "relaxed_in": "r²SCAN", "starting_structure": "a calculated one from the Alexandria database"}, "values": {"anisotropy_constant_MJ_per_m3": null, "spin_magnetisation_T": 0.84, "orbital_moments_μB": {"spins along a": {"Mn": 0.014, "Cr": -0.018}}}, "ground_state": {"method": "r²SCAN", "program": "dft", "energy_above_hull_meV_per_atom": 142, "magnetic_order": "ferrimagnetic"}, "notes_on_the_results": {"notes": ["Spin–orbit coupling is added to the collinear state by second variation. In r²SCAN the spin moments within atomic spheres are Mn 3.51, Cr −3.03 μB.", "The crystal and its order are cubic, so to second order in the coupling no direction is favoured. The fourth-order constant that is left isn't calculated. In a metal it is usually some hundredths of a MJ/m³, but can be much more where an atom has a large orbital moment."]}, "run_times": {"this_property": ["r²SCAN single point with force-theorem magnetic anisotropy (4 atoms, 9×9×9 k-mesh, spin-polarised): 14 s on 4 vCPUs (AMD EPYC)."]}}